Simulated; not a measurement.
{"material": "AgIn with Pt on 3 of 10 Ag sites and Ga on 1 of 10 In sites", "family": "alloyed compounds of solder joints and wire bonds", "design": {"compound": "AgIn", "pad_additive": "Pt", "pad_percent": 30, "solder_additive": "Ga", "solder_percent": 10}, "formula": "Ag7Pt3In9Ga", "started_from": "a structure of the plain compound from a list of calculated crystals, which a learned potential may have relaxed", "space_group_of_that_start": "Pm-3m", "method": "r²SCAN, at 0 K, with the cell and atoms relaxed and without spin–orbit coupling", "check_against_measurements": {"summary": "For plain compounds the change of volume passed its check against diffraction, where differences between two missed by 1.6 percentage points (root mean square, 106 crystals), or 2.1 for those of Fe and Co (19). So did an additive's effect on it in alloys without Fe or Co, missing by 0.8 in 10 series. The heat was compared with calorimetry on 52 crystals, and on 11 additions, whose effects it missed by 3.7 kJ for each mole of atoms, against a bar of 2.5, and the energy above rivals is unchecked.", "properties": {"change of volume": {"bar": "missed, with an error in an additive's effect of 1.01 percentage points in alloys with Fe or Co, the only ones that missed, against a bar of 1 and 1.7 for predicting no change", "least_change_taken_as_resolved": "2.2 percentage points"}, "heat of reaction": {"bar": "missed, with an error in a change of 11 kJ for each mole of atoms, against a bar of 8 and 27 for predicting no change", "least_change_taken_as_resolved": "11.1 kJ/mol of atoms"}}}, "warnings": "The compound is in the lowest of the ordered structures that were tried, which isn't always the one that is known, and it may form only when hot or under pressure. Most measured compounds of Cu, Ni, Fe and Co give out more heat than is calculated, so a positive heat needn't mean that one doesn't form. The rivals are the elements and a list of binary compounds, calculated in the same way, with no solid solutions or ternary compounds. Phonons aren't tested.", "volume_change_on_forming_from_the_solid_elements_percent": -6.27, "heat_of_formation_kJ_per_mole_of_atoms": -18.14, "energy_above_its_rivals_kJ_per_mole_of_atoms": 11.29, "rivals_lowest_mixture_by_shares_of_the_atoms": {"Ag9In4": 0.464, "AgIn2": 0.086, "PtGa2": 0.075, "PtIn2": 0.375}, "largest_move_of_an_atom_on_relaxing_angstrom": 0.94, "largest_strain_of_the_cells_shape_percent": 13.8, "passes_the_test_of_stability": false, "test_of_stability": "On relaxing, no atom moves by over 0.6 Å and the cell's shape strains by at most 12%. The crystal also lies at most 5 kJ for each mole of atoms above its rivals, or, if the compound without additives already lies above its own rivals, at most 5 kJ more than that.", "volume_cubic_angstrom_per_atom": 19.802, "density_g_per_cm3": 10.245, "structure_before_relaxing": {"cell_angstrom": [[7.6476, 0.0, 0.0], [-3.0591, 7.0092, 0.0], [-1.5295, -0.6675, 7.4633]], "symbols": ["Ga", "Ag", "In", "Ag", "In", "Pt", "In", "Ag", "In", "Pt", "In", "Pt", "In", "Ag", "In", "Ag", "In", "Ag", "In", "Ag"], "fractional_positions": [[0.75, 0.2, 0.85], [0.0, 0.0, 0.0], [0.75, 0.4, 0.45], [-0.0, 0.2, 0.6], [0.25, 0.2, 0.35], [0.5, -0.0, 0.5], [0.75, 0.6, 0.05], [-0.0, 0.4, 0.2], [0.25, 0.4, 0.95], [0.5, 0.2, 0.1], [0.75, 0.8, 0.65], [-0.0, 0.6, 0.8], [0.25, 0.6, 0.55], [0.5, 0.4, 0.7], [0.75, 0.0, 0.25], [-0.0, 0.8, 0.4], [0.25, 0.8, 0.15], [0.5, 0.6, 0.3], [0.25, 0.0, 0.75], [0.5, 0.8, 0.9]]}, "structure_after_relaxing": {"cell_angstrom": [[7.3891, 0.0724, 0.2675], [-2.919, 7.0978, 0.7025], [-1.2492, 0.0978, 7.4881]], "symbols": ["Ga", "Ag", "In", "Ag", "In", "Pt", "In", "Ag", "In", "Pt", "In", "Pt", "In", "Ag", "In", "Ag", "In", "Ag", "In", "Ag"], "fractional_positions": [[0.74198, 0.23042, 0.84766], [0.01996, 0.1007, 0.0031], [0.79823, 0.42705, 0.49086], [-0.02206, 0.13154, 0.56281], [0.29747, 0.13561, 0.34001], [0.5649, 0.03176, 0.59734], [0.73693, 0.51625, 0.06657], [0.07802, 0.39572, 0.25316], [0.30968, 0.46847, 0.93585], [0.43743, 0.16553, 0.01169], [0.72537, 0.74722, 0.67087], [-0.00777, 0.56899, 0.81393], [0.2662, 0.66865, 0.54566], [0.4081, 0.34757, 0.63485], [0.69448, 0.06683, 0.26391], [-0.09194, 0.81565, 0.30666], [0.21413, 0.78265, 0.12466], [0.49999, 0.59599, 0.30726], [0.21627, -0.04904, 0.74825], [0.61264, 0.85245, 0.97491]]}, "additives_sites": "One ordered arrangement, the lowest that the learned potential PET-MAD found on relaxing candidates. It also gave the starting volume.", "run_times": ["search of arrangements with the learned potential PET-MAD (20 atoms): 107 s on 16 vCPUs (AMD EPYC).", "r²SCAN relaxation of the cell, 2 runs (20 atoms): 1,839 to 2,872 s each on 16 vCPUs (Intel Xeon).", "r²SCAN bands in the DFT code (20 atoms): 207 s on 16 vCPUs (Intel Xeon)."]}